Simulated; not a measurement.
{"formula": "RbCuPuTeSe2", "space_group": "P2_1/m", "property": "band gap", "method": {"name": "HSE06, without phonons or spin–orbit coupling", "program": "dft", "known_error": "In our tests HSE06 left no gap in two magnets that are measured to have one of about 1 eV or more."}, "notes": ["The calculation keeps the crystal's symmetry, so it could miss a gap that needs orbitals or charges to order, or atoms to pair.", "The remaining notes are on the crystal's structure and ground state.", "A partly filled 5f shell has several states in r²SCAN, and a calculation can end in one that is up to 0.1 eV per atom above the lowest, with another gap and another ranking of the magnetic orders. In our tests, r²SCAN's volumes for metals with moments on plutonium ran from 6% too small to 10% too large.", "The ground state's moments on plutonium are the spins alone, without the orbital moments that spin–orbit coupling brings. The real moments on plutonium, and their order, may be quite different, and in many such metals they vanish.", "DFT can miss strong correlation in the 5f bands of plutonium, so the real states at the Fermi level may be quite different.", "r²SCAN+rVV10 can give a metal moments that are too large, or that the real one lacks, and can choose the wrong order."], "caution": "The crystal's structure or ground state is in some doubt; see the notes after the results.", "values": {"band_gap_eV": 0.0}, "structure": {"cell": {"a": 9.218, "b": 4.149, "c": 10.032, "beta": 109.2}, "sites": [["Rb", "2e", 0.1963, 0.25, 0.219], ["Cu", "2e", 0.0773, 0.25, 0.5852], ["Pu", "2e", 0.6741, 0.25, 0.1532], ["Te", "2e", 0.7788, 0.25, 0.4742], ["Se", "2e", 0.1175, 0.25, 0.8443], ["Se", "2e", 0.5423, 0.25, 0.8516]], "relaxed_in": "r²SCAN+rVV10", "starting_structure": "a calculated one from the Open Quantum Materials Database"}, "ground_state": {"method": "r²SCAN+rVV10", "program": "dft", "energy_above_hull_meV_per_atom": 9, "band_gap_eV": 0.0, "band_gap_with_spin_orbit_eV": 0.0, "magnetic_order": "ferromagnetic", "kind_of_order_is_decided_in_this_method": false}, "notes_on_the_results": {"notes": ["Neither spin has a gap at the Fermi level in HSE06.", "The remaining notes are on the crystal's structure and ground state.", "The magnetic order is undecided, since an order that lay near or below parallel spins in rougher runs has no final run on this structure.", "A distortion to a lower symmetry strains the crystal by up to 0.8% and shifts atoms by up to 0.03 Å, which is averaged out in the structure that is given."]}, "run_times": {"this_property": ["HSE06 single point with band energies (12 atoms, 48 k-points, bands at 7 k-points, spin-polarised): 60 min on 32 vCPUs (Intel Xeon).", "PBEsol+U single point, 3 runs (12 atoms, 12 k-points, spin-polarised): 30 s to 3.6 min each on 4 vCPUs (Intel Xeon), summing to 4.9 min.", "PBEsol+U search for the lowest filling of the orbitals (12 atoms, 12 k-points, spin-polarised, light settings): 4.8 min on 4 vCPUs (Intel Xeon).", "HSE06 single point with band energies, with its SCF unconverged, 2 runs (12 atoms, 48 k-points, bands at 7 k-points, spin-polarised): 4.8 to 10 min each on 32 vCPUs (Intel Xeon).", "Together these used 40 vCPU-hours."]}}